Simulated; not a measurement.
{"material": "amorphous SiO₂/largely crystalline HfO₂ with an oxide layer of 75% Ho and 25% Ce", "family": "dipole layers between amorphous silica and largely crystalline hafnia", "design": {"dopant": "Ho", "codopant": "Ce", "share": 25}, "added_cations_1e14_per_cm2": {"Ce": 1.81, "Ho": 5.44}, "method": "Learned potentials made this structure. NEP89 quenched the two films, and PET-MAD relaxed them, and then, with every mass set to 25 u, melted the middle of the stack at 5000 K, held it at 3200 K for 4.5 ps, cooled it to 1400 K in 9 ps and then to 100 K, and relaxed it. r²SCAN in our DFT code at 500 eV (PAW, Γ point, dipole correction) then relaxed it for up to 12 steps, towards 0.12 eV/Å. Atoms tagged 0 stayed where the potentials put them, and those tagged 2 moved as one body. The undoped stacks' and crystalline oxides' values were calculated beforehand in our DFT code, with the same PAW files. A threshold shift is the vacuum step of a blank, which is the same stack with a layer of HfO₂, less this stack's. The learned potential is poor for open 4f shells, so it melted Y in place of Ho, and only the DFT relaxation tells the two apart. There Ho is trivalent, with its 4f electrons held in the core, so their levels are left out of the gap.", "check_against_measurements": "This method missed its check: for six elements, differences between mean shifts were 0.32 V off, where 0.25 was allowed and predicting no change gives 0.44. That supports a large change's direction, and not its size. The other quantities are unchecked. No measured shift was compared for Ce. No measured shift was compared for Ho.", "limits": "There is no silicon channel, gate metal or fixed charge, and the layer was put at the interface by hand. The potentials have no explicit long-range electrostatics. PET-MAD's energies favour large dipoles more than r²SCAN's do, so it probably exaggerates differences between layers. The slab's free faces can set its gap. The melt's height is fixed by an assumed volume for each oxide, which the added thickness mostly repeats.", "note": "This is one small glass. Its step scatters from glass to glass by 0.6 to 1.2 V, depending on the layer, so only the mean of many is a prediction. A state's shares are as our DFT code divides it among the atoms, and another division would give other shares.", "caution": "Some of these results are doubtful; see the notes after them.", "zero_of_the_shifts": "The blank only adds HfO₂ to HfO₂, which should shift nothing, yet its vacuum step lies 0.26 ± 0.05 V from that of the stack with no layer, for an unknown cause. So the zero of these shifts is unsure by about that much, and those from the blank were mostly more negative than the measured ones.", "threshold_shift_of_all_cells_V": {"mean": -0.411, "standard_error": 0.067, "cells": 126, "mean_from_the_stack_with_no_layer": -0.133}, "r2SCAN": {"vacuum_step_hafnia_less_silica_eV": -0.285, "slab_gap_eV": 1.269, "highest_filled_state_shares": {"O": 0.96, "Si": 0.0, "Hf": 0.04, "Ce": 0.0, "Ho": 0.0}, "lowest_empty_state_shares": {"O": 0.03, "Si": 0.0, "Hf": 0.0, "Ce": 0.96, "Ho": 0.0}, "threshold_shift_V": -1.342, "largest_force_left_eV_per_angstrom": 0.06, "dopants": {"Ce": {"effective_coordination_number": 5.55, "oxygen_bond_angstrom": 2.285, "share_of_its_oxygens_on_Si": 0.08, "share_of_its_oxygens_on_Hf": 0.83}, "Ho": {"effective_coordination_number": 5.37, "oxygen_bond_angstrom": 2.268, "share_of_its_oxygens_on_Si": 0.46, "share_of_its_oxygens_on_Hf": 0.58}}, "Si_O_Si_bridges": 41, "oxygens_on_one_Si": 14, "O_O_bonds": 0}, "structure_from_the_learned_potentials": {"cell_angstrom": [10.5, 10.5, 30.0], "elements": "O O O Si O Si Si Si O O O O O O Si O Si Si O O O O O O Si O Si O O Si Si Si O Si O O O Si Si O O O O O O O O Si O O O Si O Si O O O O O O Si O Si O Si O Si O Si O Si O O O O O O O Hf O O O O O O Hf Hf Hf O Hf O Hf O O Hf O O O O O O O O O O Hf O O Hf O O O O Hf O Hf Hf O O O O Hf O Hf O O Hf O O O Hf Hf O O Hf Hf Hf Hf O Hf Hf O O Hf O O Ce O O O Ho O O Ho Ho O Ho Ce Ho Ho O O O O O", "tags": "101000111111111001111000110001010101111100111011101011100000001001110000112112112122122211111222121211211222112211112222212112211111212222212221111111111111111111111", "positions_angstrom": [[7.32, 8.456, 12.153], [4.009, 0.845, 6.086], [3.664, 0.448, 14.376], [4.506, 9.771, 6.201], [3.148, 3.468, 6.554], [2.521, 4.906, 7.15], [3.025, 5.14, 10.14], [9.156, 2.949, 9.638], [10.235, 4.899, 18.134], [7.227, 0.667, 11.973], [7.9, 2.939, 10.633], [10.202, 8.835, 13.148], [1.528, 5.576, 10.569], [9.527, 6.513, 11.754], [2.17, 6.922, 17.616], [4.399, 2.02, 8.446], [7.486, 9.611, 6.393], [4.748, 3.065, 9.67], [5.18, 9.627, 12.706], [5.479, 2.05, 10.678], [3.823, 4.33, 13.754], [7.993, 0.663, 6.252], [10.472, 0.589, 6.636], [8.596, 8.468, 5.978], [6.436, 9.785, 11.674], [7.116, 6.248, 10.773], [9.773, 7.464, 6.534], [3.448, 8.718, 5.49], [9.188, 4.302, 8.664], [3.69, 9.63, 13.421], [3.411, 1.947, 7.149], [8.215, 7.374, 11.21], [0.634, 7.739, 5.645], [0.231, 2.293, 12.263], [2.069, 1.305, 7.807], [1.69, 2.608, 12.887], [1.426, 6.686, 12.894], [0.84, 9.95, 13.069], [8.816, 2.749, 14.776], [0.102, 0.664, 12.232], [2.666, 6.396, 6.442], [0.243, 10.16, 9.032], [8.78, 8.454, 10.128], [3.388, 3.578, 10.431], [7.839, 1.454, 14.798], [9.349, 5.873, 6.462], [5.897, 9.754, 10.173], [0.712, 6.716, 11.488], [0.801, 8.026, 10.512], [8.902, 1.745, 8.53], [5.698, 4.445, 9.424], [9.834, 4.478, 7.175], [4.243, 6.055, 10.787], [6.81, 2.226, 11.569], [10.41, 2.798, 10.707], [1.863, 9.152, 7.33], [10.144, 7.732, 8.111], [6.03, 9.548, 5.62], [9.42, 3.087, 6.37], [0.948, 4.583, 7.324], [9.185, 1.55, 6.93], [3.348, 5.159, 8.508], [5.695, 6.02, 9.988], [7.209, 9.273, 7.956], [2.166, 7.961, 6.216], [6.44, 3.147, 12.81], [10.256, 8.647, 9.442], [4.874, 5.927, 15.415], [1.078, 0.036, 7.692], [4.611, 9.432, 7.799], [5.838, 8.989, 8.754], [5.655, 7.423, 9.142], [8.339, 6.245, 16.656], [0.84, 10.117, 18.04], [1.674, 4.274, 24.457], [4.161, 0.354, 17.272], [7.867, 2.674, 17.797], [4.113, 0.765, 24.507], [1.062, 9.337, 19.937], [0.559, 4.314, 20.79], [1.709, 2.528, 22.501], [8.114, 8.272, 15.046], [1.673, 0.774, 24.454], [6.926, 7.769, 24.458], [5.694, 4.283, 20.895], [5.551, 4.269, 22.984], [0.302, 4.271, 22.982], [8.219, 6.018, 24.082], [6.291, 9.877, 18.708], [6.799, 2.61, 20.23], [8.987, 9.351, 19.33], [5.022, 6.472, 17.302], [2.254, 2.592, 15.9], [4.116, 4.267, 24.508], [5.55, 0.767, 22.985], [9.364, 0.77, 24.51], [8.207, 1.161, 20.189], [1.711, 9.519, 22.5], [8.513, 10.367, 16.805], [9.366, 4.269, 24.508], [0.24, 7.745, 20.919], [8.512, 6.571, 19.368], [9.682, 2.522, 22.692], [1.003, 7.228, 18.687], [0.721, 2.519, 18.445], [8.217, 9.517, 24.083], [9.687, 9.522, 22.694], [4.434, 2.517, 22.694], [7.302, 9.748, 20.39], [0.519, 0.718, 20.693], [6.961, 6.02, 22.499], [9.685, 6.02, 22.688], [6.282, 5.463, 18.414], [3.182, 2.498, 14.241], [6.261, 7.817, 20.717], [1.457, 2.476, 20.32], [8.216, 2.519, 24.085], [4.436, 9.516, 22.692], [6.962, 9.514, 22.501], [6.925, 4.271, 24.455], [1.675, 7.768, 24.451], [4.361, 0.394, 19.308], [1.712, 6.016, 22.496], [8.251, 4.687, 17.918], [3.773, 8.248, 14.246], [4.436, 6.017, 22.692], [0.3, 0.773, 22.984], [2.968, 9.554, 19.796], [5.939, 8.039, 16.674], [5.576, 2.124, 18.692], [10.375, 6.013, 19.911], [0.893, 3.851, 16.7], [9.367, 7.768, 24.504], [5.737, 0.725, 20.889], [0.303, 7.768, 22.98], [5.554, 7.767, 22.985], [2.967, 6.016, 24.08], [2.966, 2.519, 24.083], [4.116, 7.766, 24.508], [6.825, 5.913, 20.413], [2.967, 9.516, 24.082], [6.959, 2.518, 22.502], [6.923, 0.768, 24.455], [5.871, 4.362, 14.251], [8.106, 4.21, 19.987], [5.195, 2.758, 15.409], [9.529, 0.991, 18.343], [6.938, 6.015, 13.69], [7.926, 4.082, 15.102], [2.392, 5.387, 17.052], [2.53, 6.185, 14.617], [3.216, 1.933, 19.889], [0.882, 10.45, 14.662], [9.07, 10.117, 14.637], [6.031, 7.773, 14.429], [9.927, 2.61, 15.968], [7.973, 8.316, 17.48], [6.166, 1.394, 16.767], [2.284, 10.126, 16.362], [9.032, 6.155, 14.609], [9.562, 2.852, 13.298], [2.357, 9.692, 12.496], [2.046, 7.856, 16.291], [0.483, 5.168, 15.202], [3.582, 7.221, 18.361]]}, "structure_after_r2SCAN": {"cell_angstrom": [10.5, 10.5, 30.0], "elements": "O O O Si O Si Si Si O O O O O O Si O Si Si O O O O O O Si O Si O O Si Si Si O Si O O O Si Si O O O O O O O O Si O O O Si O Si O O O O O O Si O Si O Si O Si O Si O Si O O O O O O O Hf O O O O O O Hf Hf Hf O Hf O Hf O O Hf O O O O O O O O O O Hf O O Hf O O O O Hf O Hf Hf O O O O Hf O Hf O O Hf O O O Hf Hf O O Hf Hf Hf Hf O Hf Hf O O Hf O O Ce O O O Ho O O Ho Ho O Ho Ce Ho Ho O O O O O", "tags": "101000111111111001111000110001010101111100111011101011100000001001110000112112112122122211111222121211211222112211112222212112211111212222212221111111111111111111111", "positions_angstrom": [[7.318, 8.498, 12.1], [4.009, 0.845, 6.086], [3.693, 0.597, 14.265], [4.506, 9.771, 6.201], [3.148, 3.468, 6.554], [2.521, 4.906, 7.15], [3.05, 5.136, 10.146], [9.2, 2.952, 9.621], [10.312, 5.085, 17.991], [7.283, 0.71, 11.956], [7.971, 2.959, 10.637], [10.232, 8.915, 13.068], [1.555, 5.568, 10.581], [9.565, 6.556, 11.762], [2.284, 7.094, 17.53], [4.399, 2.02, 8.446], [7.486, 9.611, 6.393], [4.778, 3.068, 9.653], [5.217, 9.737, 12.652], [5.536, 2.061, 10.648], [3.911, 4.508, 13.624], [7.993, 0.663, 6.252], [10.472, 0.589, 6.636], [8.596, 8.468, 5.978], [6.473, 9.843, 11.628], [7.158, 6.25, 10.734], [9.773, 7.464, 6.534], [3.448, 8.718, 5.49], [9.188, 4.302, 8.664], [3.719, 9.759, 13.344], [3.411, 1.947, 7.149], [8.23, 7.387, 11.206], [0.634, 7.739, 5.645], [0.317, 2.403, 12.194], [2.069, 1.305, 7.807], [1.789, 2.703, 12.782], [1.505, 6.806, 12.839], [0.876, 10.027, 13.02], [8.925, 2.961, 14.639], [0.104, 0.78, 12.268], [2.666, 6.396, 6.442], [0.243, 10.16, 9.032], [8.799, 8.462, 10.122], [3.426, 3.577, 10.426], [7.95, 1.669, 14.639], [9.349, 5.873, 6.462], [5.912, 9.797, 10.139], [0.756, 6.749, 11.462], [0.845, 8.022, 10.45], [8.902, 1.745, 8.53], [5.721, 4.448, 9.388], [9.834, 4.478, 7.175], [4.279, 6.046, 10.78], [6.858, 2.268, 11.547], [10.502, 2.822, 10.614], [1.863, 9.152, 7.33], [10.144, 7.732, 8.111], [6.03, 9.548, 5.62], [9.42, 3.087, 6.37], [0.948, 4.583, 7.324], [9.185, 1.55, 6.93], [3.348, 5.159, 8.508], [5.724, 6.015, 9.975], [7.209, 9.273, 7.956], [2.166, 7.961, 6.216], [6.459, 3.249, 12.728], [10.264, 8.65, 9.434], [4.965, 6.1, 15.272], [1.078, 0.036, 7.692], [4.611, 9.432, 7.799], [5.838, 8.989, 8.754], [5.655, 7.423, 9.142], [8.46, 6.467, 16.506], [0.914, 10.305, 17.9], [1.724, 4.486, 24.269], [4.225, 0.561, 17.102], [7.971, 2.864, 17.56], [4.163, 0.976, 24.319], [1.164, 9.55, 19.81], [0.623, 4.509, 20.615], [1.759, 2.739, 22.312], [8.137, 8.479, 14.918], [1.723, 0.985, 24.265], [6.976, 7.98, 24.27], [5.754, 4.498, 20.704], [5.601, 4.48, 22.796], [0.353, 4.482, 22.793], [8.269, 6.229, 23.893], [6.376, 10.148, 18.494], [6.86, 2.822, 20.104], [9.025, 9.549, 19.144], [5.059, 6.61, 17.175], [2.374, 2.842, 15.765], [4.166, 4.478, 24.32], [5.6, 0.978, 22.797], [9.414, 0.981, 24.321], [8.273, 1.367, 20.008], [1.761, 9.73, 22.311], [8.566, 10.554, 16.628], [9.417, 4.48, 24.319], [0.29, 7.97, 20.74], [8.58, 6.763, 19.2], [9.732, 2.733, 22.503], [1.088, 7.394, 18.551], [0.772, 2.699, 18.29], [8.267, 9.728, 23.895], [9.737, 9.734, 22.506], [4.484, 2.728, 22.506], [7.349, 9.953, 20.2], [0.579, 0.933, 20.501], [7.011, 6.231, 22.31], [9.735, 6.231, 22.5], [6.376, 5.641, 18.226], [3.298, 2.669, 14.128], [6.326, 8.034, 20.49], [1.529, 2.691, 20.159], [8.266, 2.73, 23.896], [4.486, 9.727, 22.503], [7.012, 9.725, 22.312], [6.976, 4.482, 24.266], [1.725, 7.979, 24.263], [4.413, 0.629, 19.123], [1.762, 6.227, 22.307], [8.338, 4.883, 17.742], [3.814, 8.385, 14.176], [4.486, 6.228, 22.503], [0.35, 0.984, 22.796], [3.063, 9.756, 19.604], [5.997, 8.177, 16.57], [5.672, 2.349, 18.521], [10.441, 6.219, 19.767], [0.985, 4.057, 16.57], [9.417, 7.978, 24.316], [5.789, 0.928, 20.7], [0.353, 7.98, 22.791], [5.604, 7.978, 22.796], [3.017, 6.228, 23.892], [3.016, 2.73, 23.894], [4.166, 7.978, 24.32], [6.894, 6.127, 20.231], [3.017, 9.727, 23.894], [7.009, 2.729, 22.313], [6.973, 0.979, 24.266], [5.953, 4.542, 14.128], [8.165, 4.398, 19.801], [5.299, 2.931, 15.282], [9.608, 1.17, 18.194], [7.025, 6.194, 13.573], [8.04, 4.297, 14.968], [2.535, 5.569, 16.936], [2.626, 6.343, 14.544], [3.291, 2.171, 19.698], [0.92, 10.496, 14.619], [9.104, 10.308, 14.497], [6.081, 7.92, 14.347], [10.053, 2.812, 15.807], [8.03, 8.51, 17.312], [6.285, 1.564, 16.645], [2.366, 10.245, 16.266], [9.12, 6.378, 14.479], [9.671, 3.084, 13.166], [2.383, 9.794, 12.416], [2.176, 8.022, 16.204], [0.57, 5.402, 15.113], [3.681, 7.387, 18.298]]}, "notes_on_the_results": {"known_limit": "Where our DFT code holds a lanthanide's 4f shell in the core, it uses pslibrary's PAW files with an added f projector. That projector was set by agreement with VASP, so a repeat in VASP isn't wholly independent. "}, "run_times": ["melt and quench of 2 cells with the learned potential PET-MAD, 64 runs (165 atoms): 2,097 to 5,542 s each on 4 vCPUs (AMD EPYC, Intel Xeon).", "r²SCAN relaxation in our DFT code, 128 runs (165 atoms): 341 to 6,477 s each on 16 vCPUs (AMD EPYC, Intel Xeon).", "HSE06 single point in our DFT code, 4 runs (165 atoms): 601 to 777 s each on 16 vCPUs (AMD EPYC)."]}